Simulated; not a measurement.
{"compound": "Ru(C18H30)(cod)", "formula": "C26H42Ru", "g_per_mol": 455.7, "ligands_with_charges_guessed_from_their_bond_lengths": {"C18H30": "CCc1c(CC)c(CC)c(CC)c(CC)c1CC, bound by 6 C", "cod": "C1CC=CCCC=C1, bound by 4 C"}, "crystal": "The start is a measured structure (at 293 K, Baldwin et al., 2002, doi:10.1039/b204875m; COD 7011840). As it's used here, it's in P-1 and is made of molecules, with 2 C26H42Ru in a primitive cell.", "method": "Plane-wave PAW DFT in VASP 6.6.1, at 520 eV, without spin–orbit coupling. rev-vdW-DF2 relaxed the crystal, with its cell and in its starting symmetry unless a mode at Γ proved clearly unstable, and the free molecule. r²SCAN-D4, r²SCAN+rVV10 and, in all but the dearest crystals, PBE0-D4 are single points on those structures. The compound is taken to stay this crystal and to evaporate whole: melting, other crystal forms, the loss of a ligand and decomposition weren't calculated, so a value doesn't show that it can be sublimed. Each molecule is in a cube that keeps it over 9 Å from its images, with a dipole correction. The crystal's k-mesh is 2×2×2 for its energies, in a primitive cell of 9.3×10.7×13.0 Å, and repeats over at least 10.5 Å for its relaxation. PBE0's exact exchange is cut off at 7 Å in both phases. No larger or smaller molecule was tried in the vapour. Its vibrations weren't calculated, so it has no vapour pressure, and the crystal's stability is untested.", "known_errors": ["In a check against measurements, rev-vdW-DF2 met our marks for enthalpies and temperatures, but missed our mark for changes between like compounds. They're mostly halides, carbonyls, cyclopentadienyls and β-diketonates, with no amide or alkoxide. Some vibrations, single points and gases' shapes were redone after its first scores.", "On 69 measured crystals the enthalpy's mean error was 13% in rev-vdW-DF2, 13% in r²SCAN-D4, 19% in r²SCAN+rVV10 and 11% in PBE0-D4, with biases of +8%, +3%, +17% and +3%. Part of that is the measurements', as two of one compound differ by 13% on average, in the 39 that have several. In rev-vdW-DF2 the change between 92 like pairs was off by 14 kJ/mol (81% of its mean size), with the right sign in 40 of the 53 changes of 10 kJ/mol or more.", "On 29, the kelvins at which a measured pressure is reached were off by 8%, 12%, 8% and 12%, in that order of methods, and the pressures by a mean 1.0, 1.6, 1.0 and 1.7 powers of ten. For the 16 metal-organics, hypothetical packings included, log10 of the calculated pressure over the measured one averaged +1.2, +1.9, +0.1 and +2.4, and 9 M(acac)3's entropies of sublimation were 12 to 20% too high, which r²SCAN+rVV10's high enthalpies offset.", "Hypothetical packings were off by 24% in 25 enthalpies and 15% in 6 temperatures, in rev-vdW-DF2. The worst temperature, ZrBr4's, was off by -44%.", "A second DFT program, our DFT code, repeated 44 early crystals' static energies on the same structures. It differed by a mean 1.5% in r²SCAN+rVV10, but was always lower in rev-vdW-DF2: by 4 to 7% for compounds with carbon, and by up to 18% for halides.", "In small crystals, 680 eV (six tested) or finer grids (five) moved the static energies by 0.6% at most. Another 3 Å on the least vacuum and the mesh's least repeat (eleven) moved them by up to 0.3%, or 2% in SbI3. A larger cell for the vibrations moved six crystals' entropies by up to 1.6%, and their lowest optical modes by up to 7%, but in 39 whose first cell had forces of over 0.04 eV/Å it moved the entropy by up to 6%, and in 17 of those a low mode by 10 to 58%. ", "For a random 30 early molecules of over 35 atoms, a longer search of the gas's shapes, from another seed, gained at most 0.6 kJ/mol (0.3% of the static energy). "], "spin": {"net_unpaired_electrons": "0", "about": "No other spin of the crystal's own molecule was calculated."}, "sublimation": [{"change": "Ru(C18H30)(cod), crystal → Ru(C18H30)(cod), gas", "static_energy_kJ_per_mol": {"rev-vdW-DF2": 149.5, "r²SCAN-D4": 128.9, "r²SCAN+rVV10": 154.6, "PBE0-D4": 119.7, "range": "34.9 kJ/mol, 25% of their mean size"}, "enthalpy_at_298_K_kJ_per_mol_guessed_as_2RT_less": {"rev-vdW-DF2": 144.5, "r²SCAN-D4": 123.9, "r²SCAN+rVV10": 149.7, "PBE0-D4": 114.7, "range": "35.0 kJ/mol, 26% of their mean size"}}], "parts_of_the_first_static_energy_kJ_per_mol": {"parting_the_rigid_molecules_in_rev-vdW-DF2": 157.1, "their_relaxing_in_the_gas_in_rev-vdW-DF2": -7.6, "the_D4_term_of_r²SCAN-D4": 93.5, "the_D4_term_of_PBE0-D4": 145.9}, "in_rev-vdW-DF2": {"mean_bonds_Å": {"measured": {"Ru–C": 2.206}, "relaxed_crystal": {"Ru–C": 2.218}, "gas": {"Ru–C": 2.215}}, "crystal": {"density_g_per_cm3": 1.397, "short_contacts_between_molecules_Å": {"H···H": 2.07, "C···H": 2.75, "C···C": 3.54}, "space_group": "P-1", "hall_symbol": "-P 1", "cell_Å_and_degrees": [9.337, 10.615, 13.044, 105.993, 96.262, 115.43], "fractional_sites": "Ru 0.7346 0.9790 0.2407; C 0.0696 0.9547 0.1336; C 0.9252 0.6577 0.3249; C 0.5849 0.6167 0.8820; C 0.5689 0.6469 0.4403; C 0.2202 0.5946 0.9930; C 0.3677 0.9149 0.3394; C 0.0669 0.2752 0.3245; C 0.7667 0.2799 0.3943; C 0.9735 0.2862 0.2254; C 0.6489 0.2374 0.2834; C 0.9317 0.7967 0.1108; C 0.9326 0.8087 0.3374; C 0.6482 0.7737 0.9678; C 0.6452 0.7991 0.4256; C 0.3573 0.7560 0.0544; C 0.3585 0.7639 0.2814; C 0.9522 0.1555 0.3631; C 0.8101 0.1563 0.3954; C 0.8114 0.1420 0.1632; C 0.6595 0.1208 0.1904; C 0.7857 0.7921 0.1548; C 0.7839 0.7947 0.2656; C 0.6443 0.7771 0.0843; C 0.6470 0.7898 0.3076; C 0.5052 0.7677 0.1256; C 0.5068 0.7767 0.2377; H 0.1692 0.9507 0.0968; H 0.1221 0.0184 0.2229; H 0.0226 0.0176 0.0993; H 0.0376 0.6740 0.3767; H 0.9117 0.5944 0.2387; H 0.8206 0.5874 0.3508; H 0.5973 0.6231 0.8002; H 0.4547 0.5423 0.8733; H 0.6540 0.5620 0.9046; H 0.5639 0.6622 0.5267; H 0.4426 0.5726 0.3870; H 0.6406 0.5884 0.4201; H 0.1181 0.5928 0.9403; H 0.2650 0.5274 0.9400; H 0.1704 0.5388 0.0505; H 0.2690 0.9013 0.3814; H 0.3569 0.9684 0.2798; H 0.4866 0.9924 0.4009; H 0.1345 0.3849 0.3939; H 0.1617 0.2461 0.3004; H 0.8805 0.3859 0.4121; H 0.7100 0.3018 0.4625; H 0.9488 0.3814 0.2530; H 0.0515 0.3109 0.1680; H 0.6718 0.3375 0.2620; H 0.5214 0.1904 0.2910; H 0.9823 0.7368 0.1462; H 0.8898 0.7339 0.0211; H 0.9482 0.8678 0.4249; H 0.0434 0.8792 0.3169; H 0.7752 0.8451 0.9679; H 0.5773 0.8246 0.9411; H 0.7707 0.8691 0.4804; H 0.5770 0.8577 0.4557; H 0.3081 0.8197 0.1066; H 0.3933 0.8092 0.9935; H 0.2452 0.6938 0.2135; H 0.3444 0.7031 0.3389; H 0.0151 0.1105 0.4065; H 0.7757 0.1104 0.4602; H 0.8021 0.0893 0.0757; H 0.5475 0.0544 0.1213"}, "gas": {"Ru(C18H30)(cod)": {"search": "The learned potential OrbMol-v2 relaxed 40 shaken starts, with any groups turned, and no other isomer tried. DFT relaxed the shape that it has in the crystal's start, and the potential's lowest. They ended within 0.3 kJ/mol. One ring was then turned halfway to its next atom and it was relaxed again, which gained under 0.3 kJ/mol, if anything.", "ligand_atoms_at_bonding_distance": "Ru has 10 C", "dipole_D": 3.06, "structure_Å": "Ru -0.073 0.398 0.397; C 0.304 2.682 -2.537; C 3.279 -0.549 -2.921; C -2.784 -0.528 -3.330; C 3.387 -2.765 0.041; C -2.547 -3.455 -1.077; C -0.321 -2.589 2.629; C 0.892 3.198 1.258; C -0.211 1.265 3.402; C -0.636 3.365 1.220; C -1.665 1.029 2.962; C 0.305 1.211 -2.976; C 2.761 0.233 -1.700; C -2.311 0.208 -2.067; C 2.570 -1.620 0.658; C -2.406 -2.173 -0.237; C 0.022 -3.000 1.191; C 1.298 1.736 1.340; C 0.780 0.829 2.323; C -1.321 2.132 0.632; C -1.809 1.058 1.450; C 0.228 0.195 -1.845; C 1.420 -0.284 -1.224; C -1.051 -0.356 -1.439; C 1.339 -1.221 -0.135; C -1.102 -1.456 -0.513; C 0.076 -1.858 0.185; H 1.127 2.885 -1.837; H -0.628 2.944 -2.016; H 0.414 3.346 -3.409; H 3.362 -1.623 -2.701; H 4.272 -0.183 -3.224; H 2.604 -0.449 -3.784; H -3.605 0.022 -3.815; H -3.152 -1.537 -3.097; H -1.968 -0.636 -4.061; H 2.748 -3.630 -0.198; H 3.882 -2.456 -0.889; H 4.168 -3.103 0.739; H -3.518 -3.938 -0.891; H -2.473 -3.239 -2.152; H -1.757 -4.184 -0.842; H -0.390 -3.477 3.278; H -1.280 -2.053 2.668; H 0.439 -1.913 3.045; H 1.340 3.779 2.092; H 1.324 3.618 0.333; H -0.046 2.326 3.655; H -0.008 0.704 4.330; H -1.032 3.569 2.230; H -0.898 4.250 0.616; H -2.353 1.760 3.438; H -1.992 0.036 3.314; H 1.213 1.024 -3.568; H -0.529 1.044 -3.674; H 3.505 0.169 -0.894; H 2.687 1.301 -1.954; H -2.135 1.265 -2.316; H -3.126 0.224 -1.326; H 3.221 -0.744 0.807; H 2.253 -1.912 1.670; H -2.481 -2.425 0.832; H -3.259 -1.513 -0.448; H -0.715 -3.743 0.853; H 0.984 -3.534 1.189; H 2.331 1.554 1.004; H 1.463 0.030 2.638; H -1.895 2.331 -0.281; H -2.714 0.545 1.090"}}}, "run_times": ["r²SCAN single point on a molecule, to choose its spin, in VASP (69 atoms): 48 s on 32 vCPUs (Intel Xeon).", "rev-vdW-DF2 relaxation of a crystal and its cell in VASP (138 atoms): 1,115 s on 16 vCPUs (Intel Xeon).", "single points on a crystal, up to r²SCAN+rVV10, in VASP (138 atoms): 1,115 s on 16 vCPUs (AMD EPYC).", "single points on a crystal, up to PBE0, in VASP (138 atoms): 5,820 s on 32 vCPUs (AMD EPYC).", "rev-vdW-DF2 single point on a molecule in its crystal's shape, in VASP (69 atoms): 164 s on 32 vCPUs (AMD EPYC).", "a search of a molecule's shapes, with the learned potential OrbMol-v2 (69 atoms): 315 s on 8 vCPUs (Intel Xeon).", "rev-vdW-DF2 relaxation of a molecule in VASP, 3 runs (69 atoms): 704 to 1,639 s each on 32 vCPUs (AMD EPYC).", "single points on a molecule, up to r²SCAN+rVV10, in VASP (69 atoms): 398 s on 32 vCPUs (AMD EPYC).", "single points on a molecule, up to PBE0, in VASP (69 atoms): 1,021 s on 32 vCPUs (AMD EPYC)."]}